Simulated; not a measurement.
{"formula": "MoRh4Ir", "space_group": "Cmmm", "property": "Mössbauer parameters", "of": {"nucleus": "193Ir"}, "method": {"name": "r²SCAN", "program": "dft", "known_error": "These runs use's own PAW data, which differ from the ground state's."}, "notes": ["Spin–orbit coupling is left out, which can move the gradients at and beside Ir. In our tests it moved some heavy elements' by next to nothing, and Bi's in Bi₂Se₃ by over half."], "structure": {"cell": {"a": 3.835, "b": 11.429, "c": 3.849}, "sites": [["Mo", "2a", 0, 0, 0], ["Rh", "4i", 0, 0.3392, 0], ["Rh", "4j", 0, 0.1642, 0.5], ["Ir", "2c", 0.5, 0, 0.5]], "relaxed_in": "r²SCAN", "starting_structure": "a calculated one from the Alexandria database"}, "values": {"sites": {"Ir": {"isomer_shift_mm_per_s": 1.11, "quadrupole_splitting_mm_per_s": -0.85, "Vzz_1e21_V_per_m2": -5.22, "asymmetry": 0.57, "Vzz_axis": "along b"}}}, "ground_state": {"method": "r²SCAN", "program": "dft", "energy_above_hull_meV_per_atom": 7, "magnetic_order": "none"}, "notes_on_the_results": {"notes": ["The parameters are for atoms at rest. Velocities are for the γ ray of 73 keV. The splitting has the sign of eQVzz, for the ground level's tabulated quadrupole moment Q of +751 mb (Stone, IAEA, INDC(NDS)-0833, 2021).", "By Löwdin's projections in the DFT code, Ir's d orbitals hold 7.82 electrons, and dxy + dx²−y² − (dxz + dyz)/2 − dz² is +0.01, with z along the axis of Vzz. These counts move charge from anions to cations, so they compare only between sites with like neighbours, and to about 0.03 electron. A positive imbalance makes Vzz more positive, but uneven p orbitals, which aren't counted, often outweigh it.", "The isomer shift is against Ir metal, from the density at the nucleus by a straight line that is fitted to the measured shifts of 7 sites. So few sites make the known error itself unsure, and five of them are complex ions, which we calculated in salts of our own choice."]}, "run_times": {"this_property": ["r²SCAN single point with electric field gradients (6 atoms, 4,500 k-points): 88 s on 4 vCPUs (Intel Xeon).", "r²SCAN single point with electric field gradients on a coarser k-mesh as a check (6 atoms, 2,112 k-points): 51 s on 4 vCPUs (Intel Xeon).", "r²SCAN single point (6 atoms, 972 k-points): 23 s on 4 vCPUs (AMD EPYC).", "Together these used 11 vCPU-minutes."]}}